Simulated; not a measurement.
{"formula": "Tl2ScGaCl6", "space_group": "R-3", "property": "refractive index and optical absorption", "method": {"name": "r²SCAN+rVV10 by independent particles, moved to HSE06's gap, without excitons, local fields, phonons or spin–orbit coupling", "program": "dft", "known_error": "In our tests on 54 crystals with direct gaps over 1.2 eV, it missed the refractive index measured below the gap by 3% on average, while Abbe numbers were about a quarter too high, and absorption near the edge was often only half the measured."}, "notes": ["If p, d or f levels of Tl form a band edge, spin–orbit coupling mixes them, which can brighten a weak or forbidden transition, though not one that parity forbids.", "The onsets share the error of HSE06's gap. In our tests on 150 semiconductors to which it gave 1 to 4 eV, HSE06 missed the measured gap by 0.3 eV on average, and was up to about 1 eV too narrow in ionic ones.", "In our tests on five halides of Tl or Pb, HSE06's gap with the coupling was 0.4 to 1.0 eV narrower than the measured one.", "Coordinates of k are in the reciprocal axes of the conventional cell.", "The remaining notes are on the crystal's structure and ground state.", "The gap of a halide in r²SCAN+rVV10 is typically 25 to 35% too narrow, by our tests."], "caution": "Some of these results are doubtful; see the notes after them.", "values": {"refractive_index_at_long_wavelengths": 2.02, "electronic_permittivity": 4.09, "refractive_index_at_589_nm": 2.1, "refractive_index_at_589_nm_by_polarisation": {"across c": 2.11, "along c": 2.07}, "birefringence_at_long_wavelengths": 0.037, "birefringence_at_589_nm": 0.04, "abbe_number": 18, "onset_of_direct_absorption_at_1_per_μm_eV": 3.83, "onset_above_band_gap_eV": 0.26, "onset_of_direct_absorption_at_10_per_μm_eV": 3.94, "direct_absorption_at_589_nm_per_μm": 0, "efficiency_of_an_ideal_solar_cell_0.5_μm_thick_by_direct_absorption_percent": 0.3}, "structure": {"cell": {"a": 7.674, "c": 16.379}, "sites": [["Tl", "6c", 0, 0, 0.2501], ["Sc", "3a", 0, 0, 0], ["Ga", "3b", 0, 0, 0.5], ["Cl", "18f", 0.0448, 0.4351, 0.7539]], "relaxed_in": "r²SCAN+rVV10", "starting_structure": "a calculated one from the Alexandria database"}, "ground_state": {"method": "r²SCAN+rVV10", "program": "dft", "energy_above_hull_meV_per_atom": 62, "magnetic_order": "none"}, "notes_on_the_results": {"notes": ["Every transition is moved up by 0.68 eV, which makes the least direct gap 3.64 eV, as in HSE06. The band gap in HSE06 is 3.57 eV, and without phonons nothing is absorbed between the two.", "The transition across r²SCAN+rVV10's least direct gap, at the zone-boundary point k = (0, 0, 1.5), is weak: its Kane energy 2|p|²/m is 0.09 eV, as a mean over polarisations (0.00 across c and 0.27 along c). The first transition at that point whose mean Kane energy is 1 eV or more lies 0.35 eV higher.", "The polarisations' onsets lie close together: their spread, from where one reaches 1 per μm to where all do, is 0.04 eV.", "Up to 11 eV, the mean ε₂, smoothed by 0.1 eV, has peaks of 2.3 at 4.1 eV and 7.4 at 7.0 eV.", "Spin–orbit coupling, which is left out, narrows the least direct gap by 0.12 eV, and may move the onsets by as much.", "The remaining notes are on the crystal's structure and ground state.", "The crystal's relaxation began in space group R3 with 10 atoms in the primitive cell, and ended within 0.03 Å of the higher symmetry of space group R-3."]}, "run_times": {"this_property": ["HSE06 single point with band energies (10 atoms, 50 k-points, bands at 2 k-points): 24 s on 16 vCPUs (Intel Xeon).", "r²SCAN+rVV10 single point with independent-particle optics (10 atoms, 4×4×4 k-mesh, 101 bands, k·p interpolation between the k-points): 52 s on 4 vCPUs (Intel Xeon).", "r²SCAN+rVV10 single point with independent-particle optics (10 atoms, 4×4×4 k-mesh, 1 k-point for the optics, 27 empty bands): 30 s on 4 vCPUs (Intel Xeon).", "Together these used 12 vCPU-minutes."]}}